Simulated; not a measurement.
{"series": "Ions by the loss of NH2 from M(NH2)(OtBu), in the gas", "what_changes": "the central atom, M", "about": "These values are gathered from the members' own records, and the series may have further members that aren't given here. A pair of members is compared in the methods that have both. The methods disagree on it if two put it in opposite orders, each by more than any stated margin, and it's otherwise too close to tell if one is within that margin. Signs are counted likewise. A percentage is null where the mean size is within the margin. Agreement between methods doesn't show that they're right.", "quantities": [{"quantity": "the threshold at 0 K of dissociative attachment, with the electron on what is lost, in eV", "methods_and_checks": ["A threshold is the least energy that an electron has to bring for the parts at rest, with no barrier or resonance calculated, and a negative one means that the step gives out energy. Single points in PySCF, in a triple-zeta basis with diffuse functions (quadruple zeta for CCSD(T)), on ωB97X-D3(BJ) structures, with a shared spin–orbit shift and, unless the value is vertical, zero-point energy. A member may never have been made. Each ion has the lowest form that any start reached. Other isomers weren't searched for, and may lie lower. Thresholds of attachment aren't checked against measurements."], "members": [{"member": "e⁻ + Mg(NH2)(OtBu) → Mg(OtBu) + NH2⁻", "ωB97M-V": 2.97, "PBE0-D3(BJ)": 2.79, "r²SCAN-D4": 2.76, "B2GP-PLYP-D3(BJ)": 2.85, "CCSD(T)": 2.86}, {"member": "e⁻ + Se(NH2)(OtBu) → Se(OtBu) + NH2⁻", "ωB97M-V": 1.87, "PBE0-D3(BJ)": 1.97, "r²SCAN-D4": 1.86, "B2GP-PLYP-D3(BJ)": 1.84, "CCSD(T)": 1.84}, {"member": "e⁻ + Te(NH2)(OtBu) → Te(OtBu) + NH2⁻", "ωB97M-V": 1.72, "PBE0-D3(BJ)": 1.81, "r²SCAN-D4": 1.71, "B2GP-PLYP-D3(BJ)": 1.71, "CCSD(T)": 1.69}], "agreement": {"margin": 0.05, "all methods": {"on_each_member's_sign": {"agree": 3, "disagree": 0}, "on_each_pair's_order": {"agree": 3, "disagree": 0}}, "PBE0-D3(BJ) against ωB97M-V": {"on_each_member's_sign": {"agree": 3, "disagree": 0}, "on_each_pair's_order": {"agree": 3, "disagree": 0}, "mean_difference": 0.00333, "mean_absolute_difference_as_percent_of_the_mean_size": 5.6, "mean_absolute_difference_in_changes_between_members_as_percent_of_their_mean_size": 22.4}, "r²SCAN-D4 against ωB97M-V": {"on_each_member's_sign": {"agree": 3, "disagree": 0}, "on_each_pair's_order": {"agree": 3, "disagree": 0}, "mean_difference": -0.0767, "mean_absolute_difference_as_percent_of_the_mean_size": 3.5, "mean_absolute_difference_in_changes_between_members_as_percent_of_their_mean_size": 16.0}, "B2GP-PLYP-D3(BJ) against ωB97M-V": {"on_each_member's_sign": {"agree": 3, "disagree": 0}, "on_each_pair's_order": {"agree": 3, "disagree": 0}, "mean_difference": -0.0533, "mean_absolute_difference_as_percent_of_the_mean_size": 2.4, "mean_absolute_difference_in_changes_between_members_as_percent_of_their_mean_size": 8.8}, "CCSD(T) against ωB97M-V": {"on_each_member's_sign": {"agree": 3, "disagree": 0}, "on_each_pair's_order": {"agree": 3, "disagree": 0}, "mean_difference": -0.0567, "mean_absolute_difference_as_percent_of_the_mean_size": 2.6, "mean_absolute_difference_in_changes_between_members_as_percent_of_their_mean_size": 6.4}}}, {"quantity": "the threshold at 0 K of dissociative ionisation, in eV", "methods_and_checks": ["A threshold is the least energy that an electron has to bring for the parts at rest, with no barrier or resonance calculated, and a negative one means that the step gives out energy. Single points in PySCF, in a triple-zeta basis with diffuse functions (quadruple zeta for CCSD(T)), on ωB97X-D3(BJ) structures, with a shared spin–orbit shift and, unless the value is vertical, zero-point energy. A member may never have been made. Each ion has the lowest form that any start reached. Other isomers weren't searched for, and may lie lower. The check that follows covers only the members that are marked as within it. On 16 measured thresholds of dissociative ionisation (of halomethanes, three hydrides and three carbonyls), ωB97M-V is off by a mean of 0.25 eV (2.1%), which passes the limit of 3% that was set beforehand, as do its trends."], "members": [{"member": "e⁻ + Mg(NH2)(OtBu) → Mg(OtBu)⁺ (rearranged) + NH2 + 2 e⁻", "note": "Mg(OtBu)⁺ has 1 new Mg–C contact at a bonding distance (2.29 Å). So this value isn't comparable with an intact ion's.", "ωB97M-V": 10.61, "PBE0-D3(BJ)": 10.46, "r²SCAN-D4": 10.38, "B2GP-PLYP-D3(BJ)": 10.62, "CCSD(T)": 10.66}, {"member": "e⁻ + Se(NH2)(OtBu) → Se(OtBu)⁺ + NH2 + 2 e⁻", "ωB97M-V": 10.76, "PBE0-D3(BJ)": 10.66, "r²SCAN-D4": 10.46, "B2GP-PLYP-D3(BJ)": 10.6, "CCSD(T)": 10.81}, {"member": "e⁻ + Te(NH2)(OtBu) → Te(OtBu)⁺ + NH2 + 2 e⁻", "ωB97M-V": 10.35, "PBE0-D3(BJ)": 10.23, "r²SCAN-D4": 10.04, "B2GP-PLYP-D3(BJ)": 10.19, "CCSD(T)": 10.35}], "agreement": {"margin": 0.05, "all methods": {"on_each_member's_sign": {"agree": 3, "disagree": 0}, "on_each_pair's_order": {"agree": 2, "disagree": 0, "too_close_to_tell": 1}}, "PBE0-D3(BJ) against ωB97M-V": {"on_each_member's_sign": {"agree": 3, "disagree": 0}, "on_each_pair's_order": {"agree": 3, "disagree": 0}, "mean_difference": -0.123, "mean_absolute_difference_as_percent_of_the_mean_size": 1.2, "mean_absolute_difference_in_changes_between_members_as_percent_of_their_mean_size": 12.2}, "r²SCAN-D4 against ωB97M-V": {"on_each_member's_sign": {"agree": 3, "disagree": 0}, "on_each_pair's_order": {"agree": 3, "disagree": 0}, "mean_difference": -0.28, "mean_absolute_difference_as_percent_of_the_mean_size": 2.6, "mean_absolute_difference_in_changes_between_members_as_percent_of_their_mean_size": 19.5}, "B2GP-PLYP-D3(BJ) against ωB97M-V": {"on_each_member's_sign": {"agree": 3, "disagree": 0}, "on_each_pair's_order": {"agree": 2, "disagree": 0, "too_close_to_tell": 1}, "mean_difference": -0.103, "mean_absolute_difference_as_percent_of_the_mean_size": 1.0, "mean_absolute_difference_in_changes_between_members_as_percent_of_their_mean_size": 41.5}, "CCSD(T) against ωB97M-V": {"on_each_member's_sign": {"agree": 3, "disagree": 0}, "on_each_pair's_order": {"agree": 3, "disagree": 0}, "mean_difference": 0.0333, "mean_absolute_difference_as_percent_of_the_mean_size": 0.3, "mean_absolute_difference_in_changes_between_members_as_percent_of_their_mean_size": 12.2}}}, {"quantity": "the threshold at 0 K of dissociative attachment, with the electron on what remains, in eV", "methods_and_checks": ["A threshold is the least energy that an electron has to bring for the parts at rest, with no barrier or resonance calculated, and a negative one means that the step gives out energy. Single points in PySCF, in a triple-zeta basis with diffuse functions (quadruple zeta for CCSD(T)), on ωB97X-D3(BJ) structures, with a shared spin–orbit shift and, unless the value is vertical, zero-point energy. A member may never have been made. Each ion has the lowest form that any start reached. Other isomers weren't searched for, and may lie lower. Thresholds of attachment aren't checked against measurements."], "members": [{"member": "e⁻ + Mg(NH2)(OtBu) → Mg(OtBu)⁻ + NH2", "ωB97M-V": 2.31, "PBE0-D3(BJ)": 2.12, "r²SCAN-D4": 2.15, "B2GP-PLYP-D3(BJ)": 2.34, "CCSD(T)": 2.29}, {"member": "e⁻ + Se(NH2)(OtBu) → Se(OtBu)⁻ + NH2", "ωB97M-V": 0.77, "PBE0-D3(BJ)": 0.81, "r²SCAN-D4": 0.69, "B2GP-PLYP-D3(BJ)": 0.76, "CCSD(T)": 0.73}, {"member": "e⁻ + Te(NH2)(OtBu) → Te(OtBu)⁻ + NH2", "ωB97M-V": 0.56, "PBE0-D3(BJ)": 0.58, "r²SCAN-D4": 0.48, "B2GP-PLYP-D3(BJ)": 0.58, "CCSD(T)": 0.55}], "agreement": {"margin": 0.05, "all methods": {"on_each_member's_sign": {"agree": 3, "disagree": 0}, "on_each_pair's_order": {"agree": 3, "disagree": 0}}, "PBE0-D3(BJ) against ωB97M-V": {"on_each_member's_sign": {"agree": 3, "disagree": 0}, "on_each_pair's_order": {"agree": 3, "disagree": 0}, "mean_difference": -0.0433, "mean_absolute_difference_as_percent_of_the_mean_size": 6.9, "mean_absolute_difference_in_changes_between_members_as_percent_of_their_mean_size": 13.1}, "r²SCAN-D4 against ωB97M-V": {"on_each_member's_sign": {"agree": 3, "disagree": 0}, "on_each_pair's_order": {"agree": 3, "disagree": 0}, "mean_difference": -0.107, "mean_absolute_difference_as_percent_of_the_mean_size": 8.8, "mean_absolute_difference_in_changes_between_members_as_percent_of_their_mean_size": 4.6}, "B2GP-PLYP-D3(BJ) against ωB97M-V": {"on_each_member's_sign": {"agree": 3, "disagree": 0}, "on_each_pair's_order": {"agree": 3, "disagree": 0}, "mean_difference": 0.0133, "mean_absolute_difference_as_percent_of_the_mean_size": 1.6, "mean_absolute_difference_in_changes_between_members_as_percent_of_their_mean_size": 2.3}, "CCSD(T) against ωB97M-V": {"on_each_member's_sign": {"agree": 3, "disagree": 0}, "on_each_pair's_order": {"agree": 3, "disagree": 0}, "mean_difference": -0.0233, "mean_absolute_difference_as_percent_of_the_mean_size": 1.9, "mean_absolute_difference_in_changes_between_members_as_percent_of_their_mean_size": 1.7}}}]}